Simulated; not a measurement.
{"formula": "Ba6NiAg2", "space_group": "P2_1/c", "property": "Bader charges", "method": {"name": "r²SCAN, with Bader's analysis of the density", "program": "our DFT code", "known_error": "In our tests on over 100 crystals, our DFT code's and VASP's mean charges of an element differed by 0.01 e in the median, and by about 0.3 e at most, in perchlorates, where our DFT code's match a calculation with all the electrons."}, "notes": ["A Bader charge is not an oxidation state: in a salt it's usually smaller, and in an alloy it also counts how the atoms share the space.", "Our own script averages the atoms' charges, and gives any maximum of the density on a bond between two like atoms of a non-metal or metalloid to those atoms.", "Electrons between the atoms, as in an electride, count as an atom's unless the density has a maximum there.", "The remaining notes are on the crystal's structure and ground state.", "r²SCAN can give a metal moments that are too large, or that the real one lacks, and can choose the wrong order."], "caution": "The crystal's structure or ground state is in some doubt; see the notes after the results.", "values": {"mean_charges_e": {"Ba": 0.79, "Ni": -1.57, "Ag": -1.59}, "mean_basin_volumes_Å3": {"Ba": 43.0, "Ni": 35.7, "Ag": 52.6}}, "structure": {"cell": {"a": 7.872, "b": 8.796, "c": 13.85, "beta": 123.74}, "sites": [["Ba", "4e", 0.1103, 0.0347, 0.2456], ["Ba", "4e", 0.2295, 0.6899, 0.0651], ["Ba", "4e", 0.3823, 0.1677, 0.0628], ["Ni", "2a", 0, 0, 0], ["Ag", "4e", 0.3, 0.1134, 0.7497]], "relaxed_in": "r²SCAN", "starting_structure": "a calculated one from the Alexandria database"}, "ground_state": {"method": "r²SCAN", "program": "our DFT code", "energy_above_hull_meV_per_atom": 27, "magnetic_order": "ferromagnetic", "kind_of_order_is_decided_in_this_method": false}, "notes_on_the_results": {"notes": ["The remaining notes are on the crystal's structure and ground state.", "The magnetic order is undecided, since a rougher run with opposed spins, which are slight within the atomic spheres, ended near or below parallel spins and wasn't followed up."]}, "run_times": {"this_property": ["Our DFT code, r²SCAN single point with Bader charges (18 atoms, 120 k-points, spin-polarised): 8.2 min on 16 vCPUs (AMD EPYC)."]}}